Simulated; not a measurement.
{"formula": "Be2SeS", "space_group": "P-4m2", "property": "electric field gradients and quadrupole couplings", "method": {"name": "r²SCAN", "program": "dft", "known_error": "In our tests on 74 crystals, 83 quadrupole couplings of various elements lay typically 10% from the measured ones, and within 25% four times in five, though small ones can be far off."}, "notes": ["The gradients are for atoms at rest. Vzz is the tensor's principal value of largest size. A coupling is the size of eQVzz/h, for the isotope's tabulated quadrupole moment Q (Stone, IAEA, INDC(NDS)-0833, 2021).", "The remaining notes are on the crystal's structure and ground state.", "The gap in r²SCAN is typically 20 to 30% too narrow, by our tests."], "caution": "The crystal's structure or ground state is in some doubt; see the notes after the results.", "structure": {"cell": {"a": 3.547, "c": 5.013}, "sites": [["Be", "2g", 0, 0.5, 0.2634], ["Se", "1a", 0, 0, 0], ["S", "1c", 0.5, 0.5, 0.5]], "relaxed_in": "r²SCAN", "starting_structure": "a calculated one, made by putting other elements into a structure from the Materials Project or the Crystallography Open Database and relaxing it with the learned potential PET-OMat"}, "values": {"sites": {"Be": {"Vzz_1e21_V_per_m2": -0.02, "asymmetry": 0.34, "isotope": "9Be", "quadrupole_coupling_size_MHz": 0.025, "highest_NQR_line_MHz": 0.013}, "Se": {"Vzz_1e21_V_per_m2": 2.65, "asymmetry": 0.0}, "S": {"Vzz_1e21_V_per_m2": -1.26, "asymmetry": 0.0, "Vzz_axis": "along c", "isotope": "33S", "quadrupole_coupling_size_MHz": 2.12, "highest_NQR_line_MHz": 1.06}}}, "ground_state": {"method": "r²SCAN", "program": "dft", "energy_above_hull_meV_per_atom": 16, "magnetic_order": "none"}, "notes_on_the_results": {"notes": ["By Löwdin's projections, S's p orbital along the axis of Vzz holds 1.50 electrons, and the two across it 1.48 each on average. These counts move charge from anions to cations, so they compare only between sites with like neighbours, and to about 0.03 electron. In our tests an imbalance of under 0.2 electron followed the gradient poorly.", "The remaining notes are on the crystal's structure and ground state.", "Another structure of this formula, one from Alexandria in space group I-42d, lies 6 meV per atom below the crystal."]}, "run_times": {"this_property": ["r²SCAN single point with electric field gradients (4 atoms, 576 k-points): 4 s on 4 vCPUs (AMD EPYC).", "r²SCAN single point (4 atoms, 576 k-points): 4 s on 4 vCPUs (AMD EPYC).", "Together these used 32 vCPU-seconds."]}}